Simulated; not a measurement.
{"formula": "K2Mg(CO3)2", "space_group": "R-3m", "property": "electric field gradients and quadrupole couplings", "method": {"name": "r²SCAN", "program": "dft", "known_error": "In our tests on 74 crystals, 83 quadrupole couplings of various elements lay typically 10% from the measured ones, and within 25% four times in five, though small ones can be far off."}, "notes": ["The gradients are for atoms at rest. Vzz is the tensor's principal value of largest size. A coupling is the size of eQVzz/h, for the isotope's tabulated quadrupole moment Q (Stone, IAEA, INDC(NDS)-0833, 2021).", "The remaining notes are on the crystal's structure and ground state.", "The gap in r²SCAN is typically 20 to 30% too narrow, by our tests."], "caution": "Some of these results are doubtful; see the notes after them.", "values": {"sites": {"K": {"Vzz_1e21_V_per_m2": 2.11, "asymmetry": 0.0, "isotope": "39K", "quadrupole_coupling_size_MHz": 3.08, "highest_NQR_line_MHz": 1.54}, "Mg": {"Vzz_1e21_V_per_m2": 0.55, "asymmetry": 0.01, "Vzz_axis": "along c", "isotope": "25Mg", "quadrupole_coupling_size_MHz": 2.65, "highest_NQR_line_MHz": 0.796}, "C": {"Vzz_1e21_V_per_m2": 3.06, "asymmetry": 0.0}, "O": {"Vzz_1e21_V_per_m2": -13.2, "asymmetry": 0.96, "isotope": "17O", "quadrupole_coupling_size_MHz": 8.17, "highest_NQR_line_MHz": 2.18}}}, "structure": {"cell": {"a": 5.154, "c": 17.183}, "sites": [["K", "6c", 0, 0, 0.2103], ["Mg", "3a", 0, 0, 0], ["C", "6c", 0, 0, 0.404], ["O", "18h", 0.1443, 0.8557, 0.5947]], "relaxed_in": "r²SCAN", "starting_structure": "a calculated one from the Materials Project"}, "ground_state": {"method": "r²SCAN", "program": "dft", "energy_above_hull_meV_per_atom": 0, "magnetic_order": "none"}, "notes_on_the_results": {"notes": ["Where the asymmetry is near 1, Vzz's sign and axis say little.", "The remaining notes are on the crystal's structure and ground state.", "The crystal's relaxation began in space group C2/m with 11 atoms in the primitive cell, and ended within 0.03 Å of the higher symmetry of space group R-3m."]}, "run_times": {"this_property": ["r²SCAN single point with electric field gradients (11 atoms, 294 k-points): 10 s on 4 vCPUs (AMD EPYC)."]}}